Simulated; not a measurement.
{"formula": "RbBaMoF6", "space_group": "P-31c", "property": "magnetic ordering temperature, exchange couplings and magnons", "method": {"name": "r²SCAN+U (U = 2.7 eV on Mo) fit to collinear orders' energies, with a classical Monte Carlo", "program": "The DFT code and UppASD 6.0.2", "known_error": "On oxides and fluorides with a U it was mostly too low, and came within a quarter of the measured ordering temperature for 7 of 9 in our first test but only 1 of 11 in a second, where it gave 0.1 to 2 times the measured one, and it was far too high for a ferromagnetic iodide."}, "notes": ["These values belong to the calculated collinear order, which may well not be the real one, and another order would have others.", "The couplings are from the energies of collinear orders, with the relaxed crystal held. 11 runs were made, in cells of up to 36 atoms. The k-meshes have 12 to 24 points.", "The Curie–Weiss temperature is much rougher than an ordering temperature, and can have the wrong sign where couplings compete.", "A coupling's neighbours are the number of such pairs that an atom of its first site has, on average.", "With the same couplings, quantum spins S would have mean-field and Curie–Weiss temperatures (S + 1)/S times as large as these classical ones.", "With a U the couplings and magnons may still be too strong. Classical spins order too low, which can hide that in the temperature.", "The remaining notes are on the crystal's structure and ground state.", "The gap in r²SCAN+U may be too narrow, but a U on Mo or W can also open a gap in a crystal that is really a metal.", "r²SCAN+U can choose the wrong magnetic order, or give one to a crystal that really has none."], "caution": "The crystal's structure or ground state is in some doubt; see the notes after the results.", "values": {"curie_temperature_K": 0.31, "mean_field_temperature_K": 0.38, "curie_weiss_temperature_K": 0.38, "model_keeps_the_order": true, "magnon_bandwidth_meV": 0.086, "spin_wave_stiffness_meV_Å2": 0.45, "exchange_stiffness_pJ_per_m": 0.0, "mean_spins_with_what_they_induce_μB": {"Mo": 3.0}, "chief_couplings": [{"pair": "Mo–Mo", "distance_Å": 5.92, "neighbours": 6, "J_meV": 0.01}, {"pair": "Mo–Mo", "distance_Å": 6.6, "neighbours": 6, "J_meV": 0.01}, {"pair": "Mo–Mo", "distance_Å": 8.87, "neighbours": 6, "J_meV": 0.0}, {"pair": "Mo–Mo", "distance_Å": 9.07, "neighbours": 2, "J_meV": 0.0}]}, "structure": {"cell": {"a": 6.604, "c": 9.067}, "sites": [["Rb", "2b", 0, 0, 0], ["Ba", "2c", "1/3", "2/3", 0.25], ["Mo", "2d", "2/3", "1/3", 0.25], ["F", "12i", 0.0608, 0.4011, 0.6328]], "relaxed_in": "r²SCAN+U (U = 2.7 eV on Mo)", "starting_structure": "a calculated one from the Alexandria database"}, "ground_state": {"method": "r²SCAN+U", "program": "dft", "energy_above_hull_meV_per_atom": 58, "magnetic_order": "ferromagnetic", "kind_of_order_is_decided_in_this_method": false}, "notes_on_the_results": {"notes": ["They are fitted to E = −Σ J e·e over pairs of unit vectors, so a positive J favours parallel spins. There are 4 couplings, out to 9.1 Å, which take in those of longer bonds. The fit misses the energies by 0.00 meV per spin, where those energies span 0.06 meV per spin.", "All of one atom's couplings add up to: Mo +0.10 meV.", "In the model this order is stable against every small turn, so no spiral, canting or other order lies lower.", "The magnons are from linear spin-wave theory without anisotropy. Their stiffness is the geometric mean of three principal values that run from 0.28 to 0.58 meV Å².", "The remaining notes are on the crystal's structure and ground state.", "The magnetic order is undecided, since the lowest states are too close to rank with confidence.", "The gap depends on the order: in r²SCAN+U and on the same k-points, another state, with opposed spins and no net moment, has a gap that is 0.08 eV wider."]}, "run_times": {"this_property": ["r²SCAN+U single point, 5 runs (spin-polarised): from 20 s (18 atoms, 24 k-points) to 48 s (36 atoms, 12 k-points) on 4 vCPUs (Intel Xeon), summing to 2.5 min.", "r²SCAN+U single point, 6 runs (36 atoms, 12 k-points, spin-polarised): 6 to 34 s each on 16 vCPUs, summing to 1.7 min.", "UppASD, classical Heisenberg Monte Carlo temperature scan with the model's ground state and spin waves (2 spins and 20 couplings per cell, supercells of some thousands of spins): 27 s on 16 vCPUs (AMD EPYC).", "Together these used 44 vCPU-minutes."]}}